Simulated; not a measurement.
{"formula": "YWMnSi2", "space_group": "I-4m2", "property": "Bader charges", "method": {"name": "r²SCAN, with Bader's analysis of the density", "program": "our DFT code", "known_error": "In our tests on over 100 crystals, our DFT code's and VASP's mean charges of an element differed by 0.01 e in the median, and by about 0.3 e at most, in perchlorates, where our DFT code's match a calculation with all the electrons."}, "notes": ["A Bader charge is not an oxidation state: in a salt it's usually smaller, and in an alloy it also counts how the atoms share the space.", "Our own script averages the atoms' charges, and gives any maximum of the density on a bond between two like atoms of a non-metal or metalloid to those atoms.", "Electrons between the atoms, as in an electride, count as an atom's unless the density has a maximum there.", "The values leave out spin–orbit coupling.", "The remaining notes are on the crystal's structure and ground state.", "r²SCAN can give a metal moments that are too large, or that the real one lacks, and can choose the wrong order."], "structure": {"cell": {"a": 3.942, "c": 10.968}, "sites": [["Y", "2a", 0, 0, 0], ["W", "2c", 0, 0.5, 0.25], ["Mn", "2d", 0, 0.5, 0.75], ["Si", "4e", 0, 0, 0.3893]], "relaxed_in": "r²SCAN", "starting_structure": "a calculated one from the Alexandria database"}, "values": {"mean_charges_e": {"Y": 1.7, "W": -0.07, "Mn": 0.31, "Si": -0.97}, "mean_basin_volumes_Å3": {"Y": 14.9, "W": 19.3, "Mn": 12.8, "Si": 19.1}}, "ground_state": {"method": "r²SCAN", "program": "our DFT code", "energy_above_hull_meV_per_atom": 56, "magnetic_order": "ferromagnetic"}, "run_times": {"this_property": ["Our DFT code, r²SCAN single point with Bader charges (5 atoms, 1,568 k-points, spin-polarised): 96 s on 4 vCPUs (Intel Xeon)."]}}